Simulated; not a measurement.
{"formula": "Sc2GeO5", "space_group": "C2/c", "property": "band gap under pressure", "method": {"name": "r²SCAN, from cells of slightly less and more volume with the shape and atoms relaxed, at 0 K", "program": "dft", "known_error": "In our tests of r²SCAN on nine mostly stiff crystals without moments, the gap's dE/d ln V was on average 1.0 eV from the measured one and its dE/dP 7 meV per GPa, though a soft crystal's error per GPa can be many times that."}, "notes": ["The remaining notes are on the crystal's structure and ground state.", "The gap in r²SCAN is typically 20 to 30% too narrow, by our tests."], "caution": "The crystal's structure or ground state is in some doubt; see the notes after the results.", "values": {"gap_slope_with_pressure_meV_per_GPa": 30.0, "gap_slope_with_log_volume_eV": -4.58, "least_direct_gap_slope_with_log_volume_eV": -4.4, "hydrostatic_bulk_modulus_GPa": 153}, "structure": {"cell": {"a": 10.918, "b": 10.491, "c": 10.655, "beta": 93.48}, "sites": [["Sc", "8f", 0.0113, 0.1405, 0.4299], ["Sc", "8f", 0.1548, 0.3512, 0.9382], ["Sc", "8f", 0.1767, 0.3152, 0.2454], ["Ge", "4e", 0, 0.8564, 0.25], ["Ge", "8f", 0.1674, 0.3938, 0.544], ["O", "4e", 0, 0.237, 0.25], ["O", "8f", 0.0128, 0.0482, 0.6149], ["O", "8f", 0.0319, 0.3065, 0.5466], ["O", "8f", 0.1366, 0.2305, 0.7805], ["O", "8f", 0.1537, 0.4557, 0.1135], ["O", "8f", 0.1663, 0.2026, 0.075], ["O", "8f", 0.1761, 0.4536, 0.3881], ["O", "8f", 0.1971, 0.1775, 0.3962]], "relaxed_in": "r²SCAN", "starting_structure": "a calculated one from the Materials Project"}, "ground_state": {"method": "r²SCAN", "program": "dft", "energy_above_hull_meV_per_atom": 0, "band_gap_eV": 4.94, "magnetic_order": "none"}, "notes_on_the_results": {"notes": ["With 2% less and more volume (steps of 0.02 in ln V), and the shape and atoms relaxed, the pressure changes by +3.18 and −2.93 GPa, which is a bulk modulus of 153 GPa. Each 1% of volume changes a by 0.29%, b by 0.32% and c by 0.39%, and the angles too.", "The r²SCAN gap changes by +91 meV when squeezed and by −92 meV when stretched, so dE/d ln V is −4.58 eV and dE/dP is 30.0 meV per GPa.", "The least direct gap changes by +87 meV when squeezed and by −89 meV when stretched, so its dE/d ln V is −4.40 eV and its dE/dP is 28.8 meV per GPa.", "The remaining notes are on the crystal's structure and ground state.", "Learned potentials relaxed some other structures of this formula and put them higher, and DFT didn't calculate them, so one may still be lower."]}, "run_times": {"this_property": ["r²SCAN relaxation in a fixed cell, 7 runs (48 atoms, 72 k-points): from 43 s (4 steps) to 82 s (5 steps) on 16 vCPUs (AMD EPYC), summing to 6.6 min.", "r²SCAN single point with band energies, 3 runs (48 atoms, 18 k-points, bands at 14 k-points): 14 to 17 s each on 16 vCPUs (AMD EPYC), summing to 45 s.", "Together these used 2.0 vCPU-hours."]}}